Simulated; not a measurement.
{"formula": "Ti2Fe3Sb2", "space_group": "R3m", "property": "lattice thermal conductivity", "of": {"temperature_K": 600}, "method": {"name": "the phonons' Boltzmann equation with three-phonon, four-phonon and isotope scattering but none by electrons or spins, and wave-like tunnelling between branches, on forces from r²SCAN", "program": "The DFT code, phono3py 4.13 and FourPhonon 1.3, with our own scripts for the force constants", "known_error": "In our test on six metals, against the lattice's part in published calculations that have the electrons' scattering, three came within 15% and three were about 2 to 4 times too high, and four carbides and nitrides that we checked for their high values were 4 to 9 times too high."}, "notes": ["The crystal is taken as perfectly ordered, and any mixing of its elements on one kind of site, as in a solid solution, would usually lower the conductivity, and greatly if their masses differ widely.", "The conductivity is a mean over directions, for the perfect lattice as it is at 0 K, whether or not that survives to this temperature.", "The force constants were fitted to the forces in 82 randomly displaced supercells, without the long-range forces of Born charges, which need a gap.", "In r²SCAN the crystal has no gap, or one of under 0.1 eV. Heat that electrons carry, which is most of a good metal's, is left out, and so is their scattering of phonons. In our test, InAs, InSb and black phosphorus, whose calculated gaps are under 0.1 eV, came within 13% of their measured conductivities. Cu, TiC and θ-TaN came within 15% of the lattice's part in published calculations that have that scattering, but W was 4 times as high. Al was about 2 to 3.5 times as high as published even without it. TiN, HfN, TaC and NbC, which were checked for their high values, were 4 to 9 times as high as published lattice parts.", "The strongest bonds set the cubic forces' share, which says little of a loosely held atom.", "The carriers' medians are weighted by the heat that each mode carries, and that of the free path needn't be the product of the other two. These medians follow whichever modes still carry the heat, so more scattering can raise them.", "Branches are counted from the lowest at each wavevector.", "The phonons' mesh has 1,521 wavevectors, and a listed mode's share of the heat is that of all its equivalent wavevectors together. The modes nearest Γ also stand for the longer waves that the mesh misses, so their shares, and those of the lowest frequencies, depend on the mesh.", "Tunnelling between branches is in the conductivity, and is left out of the shares of the heat and of the medians.", "An element's sites are numbered in the order in which the structure lists them.", "The heat capacity and the diffusivity too are the vibrations' alone.", "The supercells' electrons are smeared by 0.2 eV, which weakens any anomaly that comes from the Fermi surface.", "Wavevectors q are in the reciprocal axes of the conventional cell.", "The values leave out spin–orbit coupling.", "The remaining notes are on the crystal's structure and ground state.", "r²SCAN puts the magnetic metals Cr, Fe and Co too low in energy beside many of their compounds, so one that has been made can seem unstable, most of all where that element is among its competing phases.", "r²SCAN can give a metal moments that are too large, or that the real one lacks, and can choose the wrong order."], "caution": "Some of these results are doubtful; see the notes after them.", "structure": {"cell": {"a": 4.235, "c": 20.608}, "sites": [["Ti", "3a", 0, 0, 0], ["Ti", "3a", 0, 0, 0.4946], ["Fe", "3a", 0, 0, 0.1247], ["Fe", "3a", 0, 0, 0.6206], ["Fe", "3a", 0, 0, 0.8735], ["Sb", "3a", 0, 0, 0.2512], ["Sb", "3a", 0, 0, 0.7451]], "relaxed_in": "r²SCAN", "starting_structure": "a calculated one from the Open Quantum Materials Database"}, "values": {"conductivity_W_per_m_K": 5.0, "conductivity_by_axis_W_per_m_K": {"a": 5.2, "b": 5.2, "c": 4.7}, "isotopically_pure_conductivity_W_per_m_K": 5.1, "conductivity_in_100_nm_grains_W_per_m_K": 3.9, "conductivity_by_axis_within_one_100_nm_grain_W_per_m_K": {"a": 4.0, "b": 4.0, "c": 3.6}, "frequency_below_which_heat_is_carried_in_100_nm_grains_cm-1": {"50%": 89, "90%": 203}, "percent_of_heat_by_the_lowest_three_branches_in_100_nm_grains": 71, "lattice_thermal_diffusivity_mm2_per_s": 1.9, "isochoric_heat_capacity_MJ_per_m3_K": 2.66, "heat_carriers": {"median_free_path_nm": 18, "median_speed_km_per_s": 2.9, "median_lifetime_ps": 5.9, "percent_of_heat_capacity_that_carries_half_the_heat": 1.7}, "frequency_below_which_heat_is_carried_cm-1": {"50%": 79, "90%": 189}, "percent_of_heat_by_frequency_cm-1": {"0 to 25": 5, "25 to 50": 23, "50 to 75": 17, "75 to 100": 23, "100 to 125": 14, "125 to 150": 4, "150 to 175": 1, "175 to 200": 3, "200 to 225": 4, "over 225": 4}, "percent_of_heat_by_branch": {"1": 21, "2": 26, "3": 29, "4": 4, "5": 6, "6": 3, "7 to 21": 11}, "modes_that_carry_the_most_heat": [{"branch": 3, "at": "q = (1/13, 0, 0)", "equivalent_wavevectors": 6, "frequency_cm-1": 38, "speed_km_per_s": 5.3, "lifetime_ps": 26, "percent_of_heat": 4.6}, {"branch": 2, "at": "q = (1/13, 0, 0)", "equivalent_wavevectors": 6, "frequency_cm-1": 24, "speed_km_per_s": 3.3, "lifetime_ps": 36, "percent_of_heat": 2.5}, {"branch": 3, "at": "q = (0, 1/13, 1/3)", "equivalent_wavevectors": 6, "frequency_cm-1": 46, "speed_km_per_s": 5.2, "lifetime_ps": 18, "percent_of_heat": 2.4}, {"branch": 3, "at": "q = (0, 0, 1/3)", "equivalent_wavevectors": 2, "frequency_cm-1": 29, "speed_km_per_s": 5.3, "lifetime_ps": 42, "percent_of_heat": 1.9}, {"branch": 3, "at": "q = (1/13, 0, 1/3)", "equivalent_wavevectors": 6, "frequency_cm-1": 47, "speed_km_per_s": 5.2, "lifetime_ps": 12, "percent_of_heat": 1.7}, {"branch": 3, "at": "q = (1/13, 1/13, 1/3)", "equivalent_wavevectors": 12, "frequency_cm-1": 70, "speed_km_per_s": 5.0, "lifetime_ps": 8.0, "percent_of_heat": 1.7}, {"branch": 2, "at": "q = (1/13, 0, 1/3)", "equivalent_wavevectors": 6, "frequency_cm-1": 29, "speed_km_per_s": 3.3, "lifetime_ps": 29, "percent_of_heat": 1.6}, {"branch": 1, "at": "q = (1/13, 0, 1/3)", "equivalent_wavevectors": 6, "frequency_cm-1": 29, "speed_km_per_s": 3.2, "lifetime_ps": 27, "percent_of_heat": 1.4}], "heat_capacity_weighted_anharmonic_linewidth_percent_of_frequency": 1.0, "cubic_forces_at_classical_thermal_displacements_percent_of_harmonic": 21, "four_phonon_percent_of_heat_carrying_phonons_scattering": 5, "tunnelling_percent_of_conductivity": 4}, "ground_state": {"method": "r²SCAN", "program": "dft", "energy_above_hull_meV_per_atom": 101, "magnetic_order": "antiferromagnetic"}, "notes_on_the_results": {"notes": ["The forces are those of the antiferromagnetic state that was calculated, at 0 K. Its spins then have less symmetry than the crystal, so the fit averages the force constants over their domains, and misses the harmonic forces by 3.4%. Heat that the spins carry is left out, and so is their scattering of phonons. That scattering would lower the lattice's part, above all where the spins are disordered.", "The conductivity would be 6% higher without four-phonon scattering, and 2% lower in the relaxation-time approximation.", "Our own correction for the longest sound waves, which phono3py's mesh samples poorly, gives 9% of the conductivity.", "The grains' walls are taken to scatter every phonon. The conductivity in grains includes 0.20 W/(m K) of tunnelling, which was calculated again with the walls' scattering added to the modes' widths. The values by axis within one grain include tunnelling.", "Tunnelling isn't calculated again for the mean values without four-phonon scattering and with one isotope of each element, but is held at 0.20 W/(m K).", "By the fitted force constants, the lowest optical mode at Γ is 120 cm⁻¹, moving the atoms mostly perpendicular to c, with 72% of its kinetic energy on Sb (43% on Sb2 and 29% on Sb1) and 26% on Fe (12% on Fe2); and the lowest mode of the waves that double the cell, at q = (0, 0, 3/2), is 70 cm⁻¹, moving the atoms mostly perpendicular to c, with 46% of its kinetic energy on Sb (38% on Sb1), 41% on Fe (18% on Fe3 and 15% on Fe2) and 13% on Ti (11% on Ti2). A mode can be low because its atoms are heavy, so these shares needn't show which atom is held most loosely.", "A separate calculation of its harmonic spectrum, by frozen waves, found no imaginary mode at its own wavevectors.", "The remaining notes are on the crystal's structure and ground state.", "In its magnetic order, a distortion strains the crystal by up to 0.5% and shifts atoms by up to 0.02 Å, which is averaged out in the structure that is given.", "The ground state's bands, in r²SCAN, touch or overlap only slightly, and that functional can close a real gap."]}, "run_times": {"this_property": ["Drawing of randomly displaced supercells: 2 s on 4 vCPUs (AMD EPYC).", "r²SCAN single point, 90 runs (spin-polarised): from 51 s (42 atoms, 3×3×3 k-mesh) to 11 min (70 atoms, 36 k-points) on 16 vCPUs, summing to 6.2 h.", "phono3py and FourPhonon, phonon Boltzmann transport with three-phonon scattering and randomly sampled four-phonon processes, after a fit of force constants to given forces (7 atoms, 1,521 three-phonon q-points): 3.8 min on 16 vCPUs (AMD EPYC).", "Together these used 100 vCPU-hours."]}}